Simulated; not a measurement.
{"formula": "ThBr3Cl", "space_group": "C2/m", "property": "effective masses", "method": {"name": "r²SCAN+rVV10 without spin–orbit coupling or phonons, as the bare bands' conductivity masses, averaged over each edge's carriers at 300 K", "program": "The DFT code and BoltzTraP2 26.3.1"}, "notes": ["The layers lie in the ab plane.", "A carrier's mass is the harmonic mean over directions.", "The distance to the next band is the least at one k-point, among the states within 0.1 eV of the edge.", "In reality an actinide's 5f bands are much changed by spin–orbit coupling and by correlation, which are left out, so the figures for any edge that is made of them are only a rough guide.", "Coordinates of k are in the reciprocal axes of the conventional cell.", "The remaining notes are on the crystal's structure and ground state.", "The gap of a halide in r²SCAN+rVV10 is typically 25 to 35% too narrow, by our tests."], "caution": "Some of these results are doubtful; see the notes after them.", "values": {"electron_mass_mₑ": 3.9, "electron_masses_by_direction_mₑ": {"at 7° from c": 1.7, "at 7° from the normal to the bc plane": 10, "along b": 11}, "electron_mass_within_layers_mₑ": 9.9, "electron_density_of_states_mass_mₑ": 4.0, "effective_density_of_conduction_states_at_300_K_per_cm3": 2e+20, "conduction_bottom_at": "zone-boundary point k = (0, 0, 0.5)", "distance_to_the_next_conduction_band_eV": 0.09, "hole_mass_mₑ": 1.5, "hole_masses_by_direction_mₑ": {"at 19° from a": 0.99, "along b": 1.2, "at 19° from the normal to the ab plane": 4.4}, "hole_mass_within_layers_mₑ": 1.1, "hole_density_of_states_mass_mₑ": 1.7, "effective_density_of_valence_states_at_300_K_per_cm3": 5.4e+19, "valence_top_at": "zone-boundary point k = (0, 0, 0.5)", "distance_to_the_next_valence_band_eV": 0.21}, "structure": {"cell": {"a": 11.521, "b": 8.921, "c": 6.443, "beta": 106.78}, "sites": [["Th", "4i", 0.1962, 0, 0.4321], ["Br", "4i", 0.075, 0, 0.7845], ["Br", "8j", 0.1426, 0.2994, 0.2454], ["Cl", "4i", 0.3643, 0, 0.2481]], "relaxed_in": "r²SCAN+rVV10", "starting_structure": "a calculated one, made by putting other elements into a structure from the Materials Project or the Crystallography Open Database and relaxing it with the learned potential PET-OMat"}, "ground_state": {"method": "r²SCAN+rVV10", "program": "dft", "energy_above_hull_meV_per_atom": 46, "magnetic_order": "none"}, "notes_on_the_results": {"notes": ["The remaining notes are on the crystal's structure and ground state.", "The crystal's relaxation moved far from the starting structure."], "on_the_method": {"known_error": "We have no test on bands as narrow as its electrons', whose masses depend strongly on the functional, and whose real carriers often hop as small polarons."}}, "run_times": {"this_property": ["r²SCAN+rVV10 single point with band energies, 5 runs (10 atoms, 30 k-points): from 7 s (bands at 54 k-points) to 26 s (bands at 320 k-points) on 16 vCPUs, summing to 76 s.", "BoltzTraP2, band interpolation and Boltzmann transport (10 atoms, 11 bands, 540 irreducible k-points): 11 s on 4 vCPUs (AMD EPYC).", "Together these used 21 vCPU-minutes."]}}